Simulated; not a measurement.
{"formula": "Rb2Hg(SeO3)2", "space_group": "R-3m", "property": "phonon spectrum", "method": {"name": "harmonic phonons by finite displacements in r²SCAN", "program": "The DFT code for the forces and phonopy 4.13 for the interpolation, with our own scripts for the force constants and sums", "known_error": "In our tests of r²SCAN on insulators without moments, the highest optical frequency at Γ, without any longitudinal shift, was typically 1.3% from the measured one (91 crystals) and the entropy at 298 K 1.2% (62), with nine in ten within about 6 and 4%, but one soft polar mode was 30% too low."}, "notes": ["The force constants are from frozen waves at 4 distinct wavevectors, on a superlattice that is at least 11 Å across.", "The LO–TO splitting is from Born charges and ε∞ found by perturbation theory with r²SCAN.", "The sums over the modes are given whether or not the crystal survives to each temperature, and leave out anharmonicity and thermal expansion.", "An instability between the calculated wavevectors could be missed, as could a weak one to a uniform strain.", "The Debye temperature is that of a Debye spectrum with the same mean frequency, and can lie far from the usual one, which rests on the sound waves.", "The dispersion's lines are in the reciprocal axes of the conventional cell, and run from Γ up to the wave that doubles the primitive cell. A point with * is interpolated, which is least sure for the lowest branches, and can make a real mode imaginary. At ζ = 0 the longitudinal modes have their shift for that direction.", "Wavevectors q are in the reciprocal axes of the conventional cell.", "The values leave out spin–orbit coupling.", "The remaining notes are on the crystal's structure and ground state.", "The gap in r²SCAN is typically 20 to 30% too narrow, by our tests."], "structure": {"cell": {"a": 5.799, "c": 19.912}, "sites": [["Rb", "6c", 0, 0, 0.1975], ["Hg", "3a", 0, 0, 0], ["Se", "6c", 0, 0, 0.3764], ["O", "18h", 0.1532, 0.8468, 0.587]], "relaxed_in": "r²SCAN", "starting_structure": "a calculated one, made by putting other elements into a structure from the Materials Project or the Crystallography Open Database and relaxing it with the learned potential PET-OMat"}, "values": {"has_imaginary_modes": false, "highest_frequency_cm-1": 808, "optical_frequencies_at_gamma_cm-1": [64, 64, 74, 77, 77, 85, 88, 94, 94, 102, 102, 105, 123, 123, 124, 140, 201, 201, 331, 331, 353, 353, 445, 471, 684, 684, 706, 706, 799, 807], "frequencies_at_zone_boundary_cm-1": {"q = (0, 0, 3/2)": [34, 34, 37, 37, 63, 76, 83, 87, 92, 92, 93, 93, 97, 97, 100, 132, 132, 140, 149, 199, 199, 335, 335, 347, 347, 466, 480, 686, 686, 703, 703, 805, 808], "q = (0, 1/2, 1)": [46, 54, 56, 67, 68, 71, 73, 83, 94, 95, 96, 107, 113, 116, 118, 122, 125, 126, 209, 210, 251, 329, 346, 357, 357, 445, 455, 683, 709, 745, 780, 793, 799], "q = (1/2, 0, 1/2)": [46, 49, 56, 58, 59, 64, 76, 82, 97, 101, 102, 103, 110, 112, 120, 121, 131, 134, 209, 215, 244, 333, 340, 350, 367, 434, 462, 685, 707, 734, 789, 797, 800]}, "dispersion_cm-1": {"(ζ, 0, 0)": {"ζ = 0": [0, 0, 0, 64, 64, 74, 77, 77, 85, 88, 94, 94, 102, 105, 123, 123, 124, 126, 140, 201, 250, 331, 331, 353, 353, 445, 471, 684, 684, 706, 798, 799, 807], "ζ = 3/4*": [31, 43, 48, 58, 65, 75, 83, 84, 92, 94, 96, 105, 105, 106, 110, 123, 134, 135, 175, 203, 240, 333, 339, 345, 359, 448, 468, 686, 706, 709, 763, 800, 805], "ζ = 3/2": [46, 54, 56, 67, 68, 71, 73, 83, 94, 95, 96, 107, 113, 116, 118, 122, 125, 126, 209, 210, 251, 329, 346, 357, 357, 445, 455, 683, 709, 745, 780, 793, 799]}, "(ζ, ζ, 0)": {"ζ = 0": [0, 0, 0, 64, 64, 74, 77, 77, 85, 88, 94, 94, 102, 105, 123, 123, 124, 126, 140, 201, 250, 331, 331, 353, 353, 445, 471, 684, 684, 706, 798, 799, 807], "ζ = 1/3*": [50, 51, 60, 64, 70, 71, 81, 84, 88, 95, 104, 109, 112, 113, 115, 123, 128, 192, 194, 194, 237, 341, 344, 349, 361, 439, 457, 701, 701, 739, 791, 791, 795], "ζ = 1/2": [46, 54, 56, 67, 68, 71, 73, 83, 94, 95, 96, 107, 113, 116, 118, 122, 125, 126, 209, 210, 251, 329, 346, 357, 357, 445, 455, 683, 709, 745, 780, 793, 799]}, "(0, 0, ζ)": {"ζ = 0": [0, 0, 0, 64, 64, 74, 77, 77, 85, 88, 94, 94, 102, 102, 107, 123, 123, 140, 159, 201, 201, 331, 331, 353, 353, 471, 475, 684, 684, 706, 706, 805, 807], "ζ = 3/4*": [17, 17, 40, 54, 54, 75, 84, 84, 84, 87, 94, 94, 101, 101, 107, 128, 128, 138, 155, 200, 200, 333, 333, 350, 350, 468, 478, 685, 685, 705, 705, 805, 807], "ζ = 3/2": [34, 34, 37, 37, 63, 76, 83, 87, 92, 92, 93, 93, 97, 97, 100, 132, 132, 140, 149, 199, 199, 335, 335, 347, 347, 466, 480, 686, 686, 703, 703, 805, 808]}}, "density_of_states": {"bin_width_cm-1": 50, "percent_of_modes": [5, 28, 21, 3, 7, 0, 8, 4, 3, 3, 0, 0, 0, 3, 6, 6, 3]}, "mean_frequency_cm-1": 274, "mean_frequency_by_element_cm-1": {"Rb": 82, "Hg": 77, "Se": 244, "O": 380}, "debye_temperature_of_the_mean_frequency_K": 525, "widest_gap_cm-1": 203, "branch_groups": [{"branches": 21, "range_cm-1": [0, 251], "kinetic_energy_percent": {"O": 37, "Rb": 29, "Se": 20, "Hg": 14}}, {"branches": 4, "range_cm-1": [328, 367], "kinetic_energy_percent": {"O": 91}}, {"branches": 2, "range_cm-1": [434, 480], "kinetic_energy_percent": {"O": 82, "Se": 18}}, {"branches": 6, "range_cm-1": [683, 808], "kinetic_energy_percent": {"O": 83, "Se": 17}}], "zero_point_energy_meV_per_atom": 50.9, "vibrational_free_energy_meV_per_atom": {"50 K": 50, "100 K": 45, "200 K": 26, "298 K": -2, "600 K": -127, "1000 K": -348}, "vibrational_entropy_J_per_K_mol_atoms": {"50 K": 5.0, "100 K": 12.6, "200 K": 23.6, "298 K": 31.3, "600 K": 46.9, "1000 K": 59.1}, "isochoric_heat_capacity_J_per_K_mol_atoms": {"50 K": 8.3, "100 K": 13.5, "200 K": 18.1, "298 K": 20.6, "600 K": 23.5, "1000 K": 24.4}, "isochoric_specific_heat_at_298_K_J_per_g_K": 0.362, "mean_on_site_force_constant_N_per_m": {"Rb": 37, "Hg": 101, "Se": 559, "O": 198}, "rms_displacement_along_one_axis_at_298_K_Å": {"Rb": 0.143, "Hg": 0.122, "Se": 0.118, "O": 0.154}, "rms_displacement_along_one_axis_at_0_K_Å": {"Rb": 0.052, "Hg": 0.038, "Se": 0.044, "O": 0.072}, "rms_displacement_by_axis_at_298_K_Å": {"Rb": {"c": 0.136, "perpendicular to c": 0.147}, "Hg": {"c": 0.128, "perpendicular to c": 0.119}, "Se": {"c": 0.12, "perpendicular to c": 0.117}, "O": {"c": 0.154, "perpendicular to c": 0.153}}}, "ground_state": {"method": "r²SCAN", "program": "dft", "energy_above_hull_meV_per_atom": 10, "magnetic_order": "none"}, "notes_on_the_results": {"notes": ["The optical frequencies at Γ are without the shift of the longitudinal modes, which takes none above the highest.", "The zone's boundary is listed only where a wave doubles the cell. The softest mode there has 60% of its kinetic energy on Hg, 23% on Se and 15% on O, and moves the atoms mostly perpendicular to c. Hg moves furthest."]}, "run_times": {"this_property": ["r²SCAN single point, 13 runs (11 atoms, 128 k-points): 15 to 50 s each on 4 vCPUs (Intel Xeon), summing to 8.1 min.", "r²SCAN single point, 27 runs (22 atoms, 64 k-points): 9 to 44 s each on 16 vCPUs, summing to 9.2 min.", "r²SCAN DFPT permittivity and Born charges with their ground state (11 atoms, 108 k-points, further k-points of its own for the field's response): 9 s on 16 vCPUs (AMD EPYC).", "phonopy, phonon spectrum and thermal properties from given force constants (11 atoms): 4 s on 4 vCPUs (AMD EPYC).", "phonopy, phonon density of states from given force constants (11 atoms): 3 s on 4 vCPUs (AMD EPYC).", "phonopy, phonon dispersion from given force constants (11 atoms): 2 s on 4 vCPUs (AMD EPYC).", "Together these used 3.0 vCPU-hours."]}}